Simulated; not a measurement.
{"formula": "Sr3Fe3NbSi2O14", "space_group": "P321", "property": "piezoelectric response", "method": {"name": "r²SCAN+U (U = 2.5 eV on Fe), from the Berry phases and stresses of strained cells, the Born charges and the vibrations at Γ, at 0 K, with those charges from Berry phases, and with the electronic permittivity in HSE06, in its magnetic order and averaged over that order's domains", "program": "dft", "known_error": "In our tests of r²SCAN on three crystals like wurtzite, d₃₃ was 2 to 20% from the measured one, and a soft crystal's coefficients, or those whose electrons' and atoms' parts largely cancel, can be much further off; none of those tests was on a magnet."}, "notes": ["The coefficients are the independent ones of one structural domain, in Voigt's notation, with x along a and y in the plane of a and b. e is for a held strain, and d for a free crystal.", "The remaining notes are on the crystal's structure and ground state.", "In our tests on oxides, the gap in r²SCAN with a U missed measured ones by 0.5 eV on average, and was about as often too wide as too narrow.", "r²SCAN+U can choose the wrong magnetic order, or give one to a crystal that really has none."], "caution": "Some of these results are doubtful; see the notes after them.", "structure": {"cell": {"a": 8.321, "c": 5.141}, "sites": [["Sr", "3e", 0.4302, 0, 0], ["Fe", "3f", 0.7519, 0, 0.5], ["Nb", "1a", 0, 0, 0], ["Si", "2d", "1/3", "2/3", 0.4605], ["O", "2d", "1/3", "2/3", 0.7718], ["O", "6g", 0.0842, 0.2188, 0.7689], ["O", "6g", 0.1669, 0.6923, 0.3289]], "relaxed_in": "r²SCAN+U (U = 2.5 eV on Fe)", "starting_structure": "a calculated one from the Materials Cloud three-dimensional crystals database, as copied in the data set Massive Atomic Diversity"}, "values": {"largest_longitudinal_e_C_per_m2": 0.43, "largest_longitudinal_d_pC_per_N": 7.8, "largest_shear_d_pC_per_N": 15.8, "size_of_hydrostatic_d_pC_per_N": 0.0, "largest_longitudinal_g_mV_m_per_N": 64.8, "largest_thickness_coupling_k2_percent": 1.2, "largest_shear_thickness_coupling_k2_percent": 5.4, "largest_clamped_film_e31f_C_per_m2": 0.67, "largest_harvesting_figure_GPa": 3.9, "e_C_per_m2": {"e11": -0.43, "e14": 0.01}, "d_pC_per_N": {"d11": -7.8, "d14": -3.1}, "elastic_constants_GPa": {"C11": 132, "C12": 73.0, "C13": 72.1, "C33": 193, "C44": 42.1, "C14": -8.6}}, "ground_state": {"method": "r²SCAN+U", "program": "dft", "energy_above_hull_meV_per_atom": 13, "magnetic_order": "ferrimagnetic", "kind_of_order_is_decided_in_this_method": false}, "notes_on_the_results": {"notes": ["Perturbation theory here doesn't take r²SCAN with spin, so the electronic permittivity, on which k² and g rest in part, is HSE06's. The field's k-mesh was a little too coarse. So HSE06's response is corrected by half of the change that PBEsol+U shows from that mesh to a converged one, since HSE06's electronic permittivity changed by about that share in our tests. Uncorrected, the mean electronic permittivity is 3.55. In our tests HSE06's electronic permittivity was 5% below the measured one in MnO, and 7 to 25% below PBEsol+U's in four oxides.", "The longitudinal e is largest in size along a, at −0.43 C/m². Of that, +0.07 comes from the electrons with the atoms held, and −0.50 from the atoms' shifts, to which the vibration at 85 cm⁻¹ (52% Sr, 26% O and 18% Fe, by kinetic energy) gives −0.34.", "A plate's most nearly longitudinal thickness vibration has a coupling k² of up to 1.2%, with the plate's normal along a. Along it, the stiffness against stretching is 132 GPa. A shear thickness vibration's k² is up to 5.4%, with the normal along (x, y, z) = (0.00, 1.00, 0.05). Its motion is along (x, y, z) = (1.00, 0.00, 0.00), with an e of 0.43 C/m² in size and a stiffness at zero field of 28.5 GPa.", "In a film that its substrate holds in the plane, the transverse coefficient e₃₁,f, which is the charge on its faces for a stretch in the plane, is up to 0.67 C/m² in size, with the film's normal along a. With that normal, e₃₁,f is +0.67 C/m² for a stretch along (x, y, z) = (0.00, 1.00, −0.05), against +0.24 for one across that. Of the +0.67, −0.12 comes from the electrons with the atoms held, and +0.79 from the atoms' shifts, to which the vibration at 85 cm⁻¹ (52% Sr, 26% O and 18% Fe, by kinetic energy) gives +0.52. The harvesting figure e₃₁,f²/ε is up to 3.9 GPa, with the normal along a.", "In size, the largest longitudinal d is 7.8 pC/N, along a. The largest voltage coefficient g of a plate with electrodes on its faces, which is d over the free crystal's permittivity, both along its normal, is 64.8 mV m/N, along a. The largest shear coefficient of any cut is 15.8 pC/N in size, with the field along (x, y, z) = (0.00, 1.00, 0.10), and the shear in a plane that contains the field. The crystal isn't polar, so an equal pressure on all sides gives no polarisation.", "For comparison, the crystal was relaxed again and calculated wholly in PBEsol, with a U of 3.5 eV on Fe. Its volume there is 1.2% smaller. That gives a largest longitudinal e of 0.44 C/m² and d of 8.2 pC/N. That relaxation, and any run in PBEsol with phonons or Berry phases, count in this record's times, but not in its values.", "The remaining notes are on the crystal's structure and ground state.", "The magnetic order is undecided, since most of the net moment is that of Fe spins, alone or in chains or layers, on which the other spins' couplings largely cancel, and no order was obtained that differs only in that these alternate.", "A non-collinear magnetic order, of which none was calculated, is likely to be lower.", "In its magnetic order, a distortion shifts atoms by up to 0.02 Å, which is averaged out in the structure that is given."]}, "run_times": {"this_property": ["r²SCAN+U finite-difference Γ-point phonons with their ground state (23 atoms, 32 k-points, spin-polarised): 26 min on 16 vCPUs (AMD EPYC).", "r²SCAN+U single point with Berry-phase polarisation, 79 runs (23 atoms, 45 k-points, spin-polarised): 48 s to 3.5 min each on 16 vCPUs, summing to 2.0 h.", "HSE06 single point (23 atoms, 9 k-points, spin-polarised): 31 s on 16 vCPUs (AMD EPYC).", "HSE06 DFPT permittivity and Born charges with their ground state (23 atoms, 9 k-points, spin-polarised): 13 min on 16 vCPUs (AMD EPYC).", "PBEsol+U single point (23 atoms, 32 k-points, spin-polarised): 29 s on 4 vCPUs (AMD EPYC).", "PBEsol+U single point, 2 runs (23 atoms, 120 k-points, spin-polarised): 24 to 28 s each on 16 vCPUs (AMD EPYC).", "PBEsol+U single point with band energies, 4 runs (23 atoms, 120 k-points, spin-polarised): from 29 s (bands at 33 k-points) to 58 s (bands at 89 k-points) on 16 vCPUs (AMD EPYC), summing to 2.8 min.", "PBEsol+U DFPT permittivity and Born charges with their ground state (23 atoms, 9 k-points, spin-polarised): 51 s on 16 vCPUs (AMD EPYC).", "PBEsol+U DFPT permittivity and Born charges with their ground state (23 atoms, 48 k-points, 360-point k-mesh for the field's response in a reduced basis, spin-polarised): 7.8 min on 32 vCPUs (AMD EPYC).", "PBEsol+U relaxation (23 atoms, 32 k-points, spin-polarised, 6 steps): 19 s on 16 vCPUs (AMD EPYC).", "PBEsol+U DFPT Γ-point phonons, permittivity and Born charges with their ground state (23 atoms, 48 k-points, 360-point k-mesh for the field's response in a reduced basis, spin-polarised): 19 min on 32 vCPUs (AMD EPYC).", "PBEsol+U single point with Berry-phase polarisation, 5 runs (23 atoms, 45 k-points, spin-polarised): 2.2 to 2.4 min each on 4 vCPUs (AMD EPYC), summing to 12 min.", "PBEsol+U single point with Berry-phase polarisation, 4 runs (23 atoms, 45 k-points, spin-polarised): 59 to 78 s each on 16 vCPUs (AMD EPYC), summing to 4.4 min.", "Together these used 60 vCPU-hours."]}}